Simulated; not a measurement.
{"formula": "Ag6Mo10O33", "space_group": "P-1", "property": "electric field gradients and quadrupole couplings", "method": {"name": "r²SCAN", "program": "dft", "known_error": "In our tests on 74 crystals, 83 quadrupole couplings of various elements lay typically 10% from the measured ones, and within 25% four times in five, though small ones can be far off."}, "notes": ["The gradients are for atoms at rest. Vzz is the tensor's principal value of largest size. A coupling is the size of eQVzz/h, for the isotope's tabulated quadrupole moment Q (Stone, IAEA, INDC(NDS)-0833, 2021). A site's number counts its element's sites in the structure's order.", "The remaining notes are on the crystal's structure and ground state.", "r²SCAN puts Cu's and Ag's filled d levels too high, so such a compound's gap is typically 0.8 to 1.5 eV too narrow, and can close."], "caution": "Some of these results are doubtful; see the notes after them.", "values": {"sites": {"Ag1": {"Vzz_1e21_V_per_m2": 4.29, "asymmetry": 0.66}, "Ag2": {"Vzz_1e21_V_per_m2": -5.94, "asymmetry": 0.48}, "Ag3": {"Vzz_1e21_V_per_m2": -6.08, "asymmetry": 0.69}, "Mo1": {"Vzz_1e21_V_per_m2": 7.46, "asymmetry": 0.79, "isotope": "95Mo", "quadrupole_coupling_size_MHz": 3.97, "highest_NQR_line_MHz": 1.09}, "Mo2": {"Vzz_1e21_V_per_m2": 8.53, "asymmetry": 0.26, "isotope": "95Mo", "quadrupole_coupling_size_MHz": 4.54, "highest_NQR_line_MHz": 1.34}, "Mo3": {"Vzz_1e21_V_per_m2": 3.98, "asymmetry": 0.58, "isotope": "95Mo", "quadrupole_coupling_size_MHz": 2.12, "highest_NQR_line_MHz": 0.601}, "Mo4": {"Vzz_1e21_V_per_m2": -9.9, "asymmetry": 0.86, "isotope": "95Mo", "quadrupole_coupling_size_MHz": 5.27, "highest_NQR_line_MHz": 1.43}, "Mo5": {"Vzz_1e21_V_per_m2": -8.59, "asymmetry": 0.47, "isotope": "95Mo", "quadrupole_coupling_size_MHz": 4.57, "highest_NQR_line_MHz": 1.32}, "O1": {"Vzz_1e21_V_per_m2": -6.22, "asymmetry": 0.05, "Vzz_axis": "along c", "isotope": "17O", "quadrupole_coupling_size_MHz": 3.85, "highest_NQR_line_MHz": 1.15}, "O2": {"Vzz_1e21_V_per_m2": 3.09, "asymmetry": 0.8, "Vzz_axis": "towards a neighbouring Mo", "isotope": "17O", "quadrupole_coupling_size_MHz": 1.91, "highest_NQR_line_MHz": 0.522}, "O3": {"Vzz_1e21_V_per_m2": 3.88, "asymmetry": 0.83, "Vzz_axis": "at 85° to its shortest bond (to Mo)", "isotope": "17O", "quadrupole_coupling_size_MHz": 2.4, "highest_NQR_line_MHz": 0.653}, "O4": {"Vzz_1e21_V_per_m2": -2.22, "asymmetry": 0.53, "Vzz_axis": "at 37° to its shortest bond (to Mo)", "isotope": "17O", "quadrupole_coupling_size_MHz": 1.38, "highest_NQR_line_MHz": 0.393}, "O5": {"Vzz_1e21_V_per_m2": -3.69, "asymmetry": 0.34, "Vzz_axis": "at 76° to its shortest bond (to Mo)", "isotope": "17O", "quadrupole_coupling_size_MHz": 2.29, "highest_NQR_line_MHz": 0.671}, "O6": {"Vzz_1e21_V_per_m2": -3.37, "asymmetry": 0.84, "Vzz_axis": "at 90° to its shortest bond (to Mo)", "isotope": "17O", "quadrupole_coupling_size_MHz": 2.09, "highest_NQR_line_MHz": 0.567}, "O7": {"Vzz_1e21_V_per_m2": 4.31, "asymmetry": 0.66, "Vzz_axis": "at 84° to its shortest bond (to Mo)", "isotope": "17O", "quadrupole_coupling_size_MHz": 2.67, "highest_NQR_line_MHz": 0.746}, "O8": {"Vzz_1e21_V_per_m2": 5.76, "asymmetry": 0.22, "Vzz_axis": "along a", "isotope": "17O", "quadrupole_coupling_size_MHz": 3.56, "highest_NQR_line_MHz": 1.06}, "O9": {"Vzz_1e21_V_per_m2": -2.55, "asymmetry": 0.35, "Vzz_axis": "at 40° to its shortest bond (to Mo)", "isotope": "17O", "quadrupole_coupling_size_MHz": 1.58, "highest_NQR_line_MHz": 0.464}, "O10": {"Vzz_1e21_V_per_m2": 3.83, "asymmetry": 0.85, "Vzz_axis": "at 78° to its shortest bond (to Mo)", "isotope": "17O", "quadrupole_coupling_size_MHz": 2.37, "highest_NQR_line_MHz": 0.642}, "O11": {"Vzz_1e21_V_per_m2": 5.61, "asymmetry": 0.27, "Vzz_axis": "along a", "isotope": "17O", "quadrupole_coupling_size_MHz": 3.47, "highest_NQR_line_MHz": 1.03}, "O12": {"Vzz_1e21_V_per_m2": -2.5, "asymmetry": 0.93, "Vzz_axis": "at 89° to its shortest bond (to Mo)", "isotope": "17O", "quadrupole_coupling_size_MHz": 1.55, "highest_NQR_line_MHz": 0.414}, "O13": {"Vzz_1e21_V_per_m2": -3.98, "asymmetry": 0.36, "Vzz_axis": "at 88° to its shortest bond (to Mo)", "isotope": "17O", "quadrupole_coupling_size_MHz": 2.46, "highest_NQR_line_MHz": 0.72}, "O14": {"Vzz_1e21_V_per_m2": 4.04, "asymmetry": 0.67, "Vzz_axis": "at 89° to its shortest bond (to Mo)", "isotope": "17O", "quadrupole_coupling_size_MHz": 2.5, "highest_NQR_line_MHz": 0.698}, "O15": {"Vzz_1e21_V_per_m2": 4.86, "asymmetry": 0.95, "Vzz_axis": "at 72° to its shortest bond (to Mo)", "isotope": "17O", "quadrupole_coupling_size_MHz": 3.01, "highest_NQR_line_MHz": 0.803}, "O16": {"Vzz_1e21_V_per_m2": 3.39, "asymmetry": 0.64, "Vzz_axis": "towards a neighbouring Mo", "isotope": "17O", "quadrupole_coupling_size_MHz": 2.1, "highest_NQR_line_MHz": 0.589}, "O17": {"Vzz_1e21_V_per_m2": 2.19, "asymmetry": 1.0, "isotope": "17O", "quadrupole_coupling_size_MHz": 1.36, "highest_NQR_line_MHz": 0.359}}}, "structure": {"cell": {"a": 7.527, "b": 8.18, "c": 11.269, "alpha": 83.68, "beta": 77.36, "gamma": 74.75}, "sites": [["Ag", "2i", 0.1606, 0.478, 0.2098], ["Ag", "2i", 0.347, 0.0146, 0.2474], ["Ag", "2i", 0.494, 0.4472, 0.7621], ["Mo", "2i", 0.0678, 0.7647, 0.5074], ["Mo", "2i", 0.1505, 0.2041, 0.97], ["Mo", "2i", 0.182, -0.0007, 0.6842], ["Mo", "2i", 0.2904, 0.797, 0.9836], ["Mo", "2i", 0.4348, 0.2281, 0.4922], ["O", "1a", 0, 0, 0], ["O", "2i", 0.0302, 0.0115, 0.3764], ["O", "2i", 0.0373, 0.6201, 0.6264], ["O", "2i", 0.0993, 0.1713, 0.7742], ["O", "2i", 0.1054, 0.6686, 0.0218], ["O", "2i", 0.1787, 0.2122, 0.1181], ["O", "2i", 0.1778, 0.6512, 0.3814], ["O", "2i", 0.1864, 0.1756, 0.5188], ["O", "2i", 0.215, 0.8273, 0.7879], ["O", "2i", 0.2574, 0.3539, 0.8887], ["O", "2i", 0.2937, 0.8242, 0.5303], ["O", "2i", 0.327, 0.8006, 0.1301], ["O", "2i", 0.3484, 0.0065, 0.9208], ["O", "2i", 0.3915, 0.3826, 0.5917], ["O", "2i", 0.4049, 0.3306, 0.3531], ["O", "2i", 0.4432, 0.0148, 0.6216], ["O", "2i", 0.4839, 0.6509, 0.9147]], "relaxed_in": "r²SCAN", "starting_structure": "a calculated one from the Materials Project"}, "ground_state": {"method": "r²SCAN", "program": "dft", "energy_above_hull_meV_per_atom": 15, "magnetic_order": "none"}, "notes_on_the_results": {"notes": ["By Löwdin's projections, O1's p orbital along the axis of Vzz holds 1.79 electrons, and the two across it 1.65 each on average; O11's p orbital along the axis of Vzz holds 1.56 electrons, and the two across it 1.70 each on average; O8's p orbital along the axis of Vzz holds 1.55 electrons, and the two across it 1.70 each on average. These counts move charge from anions to cations, so they compare only between sites with like neighbours, and to about 0.03 electron. In our tests an imbalance of under 0.2 electron followed the gradient poorly.", "Where the asymmetry is near 1, Vzz's sign and axis say little."]}, "run_times": {"this_property": ["r²SCAN single point with electric field gradients (49 atoms, 75 k-points): 55 s on 16 vCPUs (AMD EPYC).", "r²SCAN single point (49 atoms, 75 k-points): 93 s on 16 vCPUs (AMD EPYC).", "Together these used 39 vCPU-minutes."]}}